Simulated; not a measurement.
{"formula": "Li2V3Si3O10", "space_group": "C2/c", "property": "Bader charges", "method": {"name": "r²SCAN+U (U = 1 eV on V), with Bader's analysis of the density", "program": "our DFT code", "known_error": "In our tests on over 100 crystals, our DFT code's and VASP's mean charges of an element differed by 0.01 e in the median, and by about 0.3 e at most, in perchlorates, where our DFT code's match a calculation with all the electrons."}, "notes": ["Sites are numbered by element in the order of the structure's list, and are given only where an element's atoms differ by 0.05 e or more.", "A Bader charge is not an oxidation state: in a salt it's usually smaller, and in an alloy it also counts how the atoms share the space.", "Our own script averages the atoms' charges, and gives any maximum of the density on a bond between two like atoms of a non-metal or metalloid to those atoms.", "The remaining notes are on the crystal's structure and ground state.", "In our tests on oxides, the gap in r²SCAN with a U missed measured ones by 0.5 eV on average, and was about as often too wide as too narrow.", "r²SCAN+U can choose the wrong magnetic order, or give one to a crystal that really has none."], "caution": "The crystal's structure or ground state is in some doubt; see the notes after the results.", "structure": {"cell": {"a": 15.634, "b": 4.79, "c": 10.437, "beta": 92.67}, "sites": [["Li", "8f", 0.0575, 0.1957, 0.9753], ["V", "4c", 0.25, 0.25, 0], ["V", "8f", 0.1512, 0.2381, 0.7142], ["Si", "4e", 0, 0.1993, 0.25], ["Si", "8f", 0.1556, 0.3167, 0.4005], ["O", "8f", 0.0408, 0.017, 0.1385], ["O", "8f", 0.0706, 0.4296, 0.3125], ["O", "8f", 0.1481, 0.461, 0.5395], ["O", "8f", 0.1538, 0.018, 0.8956], ["O", "8f", 0.2354, 0.4748, 0.3351]], "relaxed_in": "r²SCAN+U (U = 1 eV on V)", "starting_structure": "a calculated one from the Materials Project"}, "values": {"mean_charges_e": {"Li": 0.91, "V": 1.55, "Si": 3.3, "O": -1.64}, "charges_of_unlike_sites_e": {"O1": -1.65, "O2": -1.7, "O3": -1.61, "O4": -1.63, "O5": -1.59}, "mean_basin_volumes_Å3": {"Li": 3.4, "V": 10.7, "Si": 2.8, "O": 14.8}}, "ground_state": {"method": "r²SCAN+U", "program": "our DFT code", "energy_above_hull_meV_per_atom": 47, "magnetic_order": "ferrimagnetic", "kind_of_order_is_decided_in_this_method": false}, "notes_on_the_results": {"notes": ["The remaining notes are on the crystal's structure and ground state.", "The magnetic order is undecided, since the lowest states are too close to rank with confidence.", "The gap depends on the order: in r²SCAN+U and on the same k-points, another state, with opposed spins and no net moment, has a gap that is 0.10 eV wider."]}, "run_times": {"this_property": ["Our DFT code, r²SCAN+U single point with Bader charges (36 atoms, 120 k-points, spin-polarised): 76 s on 16 vCPUs (Intel Xeon)."]}}